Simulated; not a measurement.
{"title": "H₂ breaking the Si–O back bond of (*O)₂SiF₂, on α-cristobalite SiO₂(101) with 4.9 single silanols per nm² (after 1 HF)", "sort": "cleavage of a back bond", "process": "chemical etching, by neutral molecules or atoms in a vacuum, with no ions, light or solvent", "equation": "(*O)₂SiF₂ + H₂(g) → (*O)SiHF₂ + *OH", "notation": "A star marks an atom that is bound to the rest of the solid, a dot a dangling bond, and (g) one molecule or atom in the gas.", "surface": "α-cristobalite SiO₂(101) with 4.9 single silanols per nm². On the reacting Si atom, F took the place of OH. The surface had already been through (*O)₃SiF + HF(g) → (*O)₂SiF₂ + *OH. Each earlier step gave the lowest such product that a search found, whatever its barrier.", "molecules": ["H₂, hydrogen"], "series": [{"series": "A molecule breaks one of a surface atom's bonds (the proton's relay: none; the surface: α-cristobalite SiO₂(101) with 4.9 single silanols per nm²; the site: 1; the bond: to *O (a back bond); the atom's end groups: F₂; the atom's bonds to the solid: 2; the earlier steps: 1 × HF)", "what_changes": "the etchant", "here": "H₂"}, {"series": "A molecule breaks one of a surface atom's bonds (the etchant: H₂; the proton's relay: none; the atom's end groups: F₂; the atom's bonds to the solid: 2; the earlier steps: 1 × HF; the kind of bond: one to the solid)", "what_changes": "the surface and its site", "here": "α-cristobalite SiO₂(101) with 4.9 single silanols per nm²; site 1; (*O)₂SiF₂; bond to *O (a back bond)"}, {"series": "A molecule breaks one of a surface atom's bonds (the etchant: H₂; the proton's relay: none; the surface: α-cristobalite SiO₂(101) with 4.9 single silanols per nm²; the site: 1; the atom's end groups at first: F; the kind of bond: one to the solid; the earlier steps' gas: HF)", "what_changes": "the number of earlier steps on that atom", "here": "1, (*O)₂SiF₂, bond to *O (a back bond)"}], "method": {"slab": "The slab was cut from the bulk crystal, with two sheets of tetrahedra. Its lowest layers are held at the bulk's places, and their cut bonds are capped with H. Its top was annealed with the learned potential PET-MAD-S 1.6, and r²SCAN+rVV10 then chose among several forms. For this record DFT relaxed all but the 40 held atoms of the slab's 113 (Si₃₂H₁₆O₆₃F₂), in a periodic cell of 12.86 by 12.86 Å at 99° (1.63 nm²) that is 25 Å high. The cell's sides and the held atoms' places were set beforehand, with our DFT code, another plane-wave PAW code.", "dft": "Plane-wave PAW DFT in VASP 6.6.1, with a cutoff of 500 eV, the Γ point alone, Gaussian smearing of 0.01 eV and a dipole correction. Each gas is one molecule in a box, at the same cutoff. The PAW datasets are VASP's F_GW_new, H_GW, O_GW_new and Si, whose projectors are applied in real space on slabs. Structures were converged on r²SCAN+rVV10's own forces, to 0.03 eV/Å unless a doubt says otherwise, by our optimiser, in which a learned potential only chooses the next point. Each energy is then a single point from a fresh start, with its total moment held at a whole number. Where a closed shell on a slab had orbitals that polarise easily, or a narrow gap, a start with opposed moments was tried too, and a triplet if that won, if the gap was narrow or, in r²SCAN+rVV10, if one atom had filled and empty levels close together. A molecule with a small gap was tried at other total moments. Other methods began from r²SCAN+rVV10's moments, and on a slab kept an open shell's total. The lowest state is given, and that search can miss a lower one. The values in HSE06-D3(BJ), rev-vdW-DF2 and RPBE are such single points on r²SCAN+rVV10's structures, and not those methods' own minima or saddles. RPBE has no dispersion term, so can put a state that dispersion binds, as it does a large adsorbed molecule, far too high. Short launches in RPBE start each run, seed its spins, and print the charges of r²SCAN+rVV10's orbitals, which they then hold still. Their energies and forces, of which VASP can warn, aren't used. HSE06's exact exchange is on VASP's coarser grid (PRECFOCK = Fast), which by an estimate puts about 1% of such cases off by 0.02 to 0.05 eV, or over 10% of a small value.", "search": "Paths were searched with the potential PET-MAD (PET-MAD-S 1.6, learned from r²SCAN without spin), with D3(BJ) added. From 2 choices of reacting atoms it relaxed 181 poses with the bonds half made, tried to climb from 10 of them to saddles, and drove the bonds from 16 other starts, and found 26 paths, repeats included. 5 of the lowest paths were then tried in DFT. The record gives one that runs downhill from the gas if there is one, and otherwise the lowest, preferring those without side reactions. Each saddle has a negative curvature in DFT, and was followed down on both sides. A lower path, or another reaction altogether, may exist. Any barrier between the gas and the path's start wasn't searched for in DFT. Beside those counts, a second search from 28 new starts, with another learned potential, offered DFT two further paths. The lowest product was also sought by a second search, from new starts.", "clusters": "A value “on a cluster” is the slab's in HSE06-D3(BJ), plus the named method's less HSE06-D3(BJ)'s on H10F2O3Si3, which is cut from each structure around the reacting atoms, with H on its 7 cut bonds. A gas is its own cluster. Those runs are PySCF's, all-electron and scalar-relativistic (X2C), with density fitting and no counterpoise correction. The functionals are in x2c-TZVPPall with added diffuse functions, and the VV10 and rVV10 terms are evaluated on densities that were converged without them. CCSD(T) is on restricted Hartree–Fock orbitals in x2c-TZVPPall, with a frozen core, and without the empty natural orbitals that MP2 and HSE06 hardly fill. MP2 adds those orbitals and the step to x2c-QZVPPall with diffuse functions, without extrapolating. Whatever the cluster leaves out, such as most of a molecule's binding by dispersion, stays the hybrid's. As a test of the cut, the change from r²SCAN+rVV10 to HSE06-D3(BJ) in the barrier differs by 0.00 eV between cluster and slab, or 0% of that value. In six steps of deposition, ωB97M-V's values on a cluster lay a mean 0.07 eV (6%) from its values on the whole slab in our DFT code, mostly binding more, and 0.19 eV (25%) for one adsorption.", "zero_point_terms": "They are harmonic, from the vibrations of 8 atoms at and around the reacting bonds, with all the others held. DFT's are from central differences of 0.03 Å, which soften the turning of an X–H, so that a free H₂'s or HF's reads up to about 200i cm⁻¹. "}, "known_errors": ["Where 17 saddles from the same search were set against experiments, mostly for small molecules on silicon and metals, r²SCAN+rVV10's energy from the gas was off by 0.38 eV on average (70% of their mean size), and too low in 16. Against seven measured activation energies of eliminations from silanes, halodisilanes and germanes in the gas, r²SCAN+rVV10 with zero-point terms was off by 0.18 eV on average (8%), and missed our mark on the changes between like reactions (0.28 eV off, or about 100% of their mean size). On those molecules ωB97M-V (7%) and CCSD(T) (5%) met our marks. The highest step of one atom's removal didn't predict the measured activation energies of eight whole etches of Si and SiO₂, and missed our mark. Three of those, all by halogens or their atoms, had a stage for which no path to a stable product was found, and the other five were off by 0.8 eV on average (about 80%). These checks, and any counts of repeated searches, are from calculations in our DFT code, another code. The quickest 26 of 28 steps that were searched afresh in both codes had the same sort of outcome, though in one a search found only a part of the path. Their r²SCAN+rVV10 barriers and other energies differed by a mean 0.018 eV (under 2%), and by at most 0.05 eV but for two reaction energies (0.13 and 0.28 eV), whose searches probably found different products. The other 2 weren't compared.", "In a random 44 steps with a whole barrier, a harder search from another seed moved that by a mean 0.04 eV (3%), and lowered no highest saddle by over 0.05 eV, but in two it found only a barrier 0.3 or 0.5 eV (5 or 48%) higher. Of eight with a partial or stray path, it lowered one by 1.05 eV (75% of those barriers' mean). Of 11 with no barrier, it gave a saddle in one. ", "Energies are electronic ones, extrapolated to no smearing, with no zero-point, thermal or entropy terms and no spin–orbit coupling. They hold for this slab and coverage, and the slab's size wasn't varied for this case.", "A surface that earlier steps prepared may not be in its lowest form. "], "reacting_bonds": {"mechanism_searched": "The reacting Si atom gains H, and the O atom from which it parts gains H.", "site_and_mechanism": "directly", "bonds_to_form": ["Si81–H114", "O85–H115"], "bonds_to_break": ["H114–H115", "Si81–O85"]}, "outcome": "One saddle was found on the path.", "values": [{"quantity": "barrier", "definition": "The energy of the saddle less that of the adsorbed complex. The path itself starts 0.06 eV above the latter, and no barrier between those two was calculated.", "eV": {"r²SCAN+rVV10": 2.29, "CCSD(T) on a cluster": 2.6, "HSE06-D3(BJ)": 2.31, "rev-vdW-DF2": 2.27, "RPBE": 2.47, "ωB97M-V on a cluster": 2.43}, "agreement": "The slab's 3 methods with dispersion span 0.04 eV, or 2% of r²SCAN+rVV10's value.", "zero_point_term_to_add_eV": {"r²SCAN+rVV10": 0.08}}, {"quantity": "saddle's energy from the gas", "definition": "The energy of the saddle less that of the reactants apart. It's negative where the saddle lies below the gas's level.", "eV": {"r²SCAN+rVV10": 2.2, "CCSD(T) on a cluster": 2.5, "HSE06-D3(BJ)": 2.2, "rev-vdW-DF2": 2.17, "RPBE": 2.48, "ωB97M-V on a cluster": 2.33}, "agreement": "The slab's 3 methods with dispersion agree on the sign, and span 0.03 eV, or 1% of r²SCAN+rVV10's value. RPBE, without dispersion, has the same sign as r²SCAN+rVV10.", "zero_point_term_to_add_eV": {"r²SCAN+rVV10": 0.14}}, {"quantity": "reverse barrier", "definition": "The energy of the saddle less that of the path's end.", "eV": {"r²SCAN+rVV10": 1.27, "CCSD(T) on a cluster": 1.51, "HSE06-D3(BJ)": 1.35, "rev-vdW-DF2": 1.28, "RPBE": 1.47, "ωB97M-V on a cluster": 1.42}, "agreement": "The slab's 3 methods with dispersion span 0.08 eV, or 6% of r²SCAN+rVV10's value.", "zero_point_term_to_add_eV": {"r²SCAN+rVV10": -0.09}}, {"quantity": "adsorption energy", "definition": "The energy of the adsorbed complex less that of the reactants apart. It's negative where the gas binds, before it reacts. Only places near the reacting sites were searched.", "eV": {"r²SCAN+rVV10": -0.09, "CCSD(T) on a cluster": -0.1, "HSE06-D3(BJ)": -0.11, "rev-vdW-DF2": -0.1, "RPBE": 0.01, "ωB97M-V on a cluster": -0.1}, "agreement": "The slab's 3 methods with dispersion agree on the sign, and span 0.02 eV.", "zero_point_term_to_add_eV": {"r²SCAN+rVV10": 0.06}}, {"quantity": "reaction energy", "definition": "The energy of the path's end less that of the reactants apart. It's negative where the step releases energy. The product is the minimum in which this path ends, and may not be the lowest.", "eV": {"r²SCAN+rVV10": 0.94, "CCSD(T) on a cluster": 0.98, "HSE06-D3(BJ)": 0.85, "rev-vdW-DF2": 0.89, "RPBE": 1.01, "ωB97M-V on a cluster": 0.91}, "agreement": "The slab's 3 methods with dispersion agree on the sign, and span 0.09 eV, or 10% of r²SCAN+rVV10's value. RPBE, without dispersion, has the same sign as r²SCAN+rVV10.", "zero_point_term_to_add_eV": {"r²SCAN+rVV10": 0.23}}], "rate_constants": {"about": "log₁₀ of rates in s⁻¹ over one saddle at one site, by harmonic transition-state theory. Each takes its method's energies, and r²SCAN+rVV10's quantum vibrations of the atoms that the zero-point terms cover, with those under 50 cm⁻¹ raised to that. The spread is that of the methods with dispersion. It isn't the whole error, since tunnelling, other paths, anharmonic motion and the other atoms' entropy are left out. None is given where a barrier is too low for the theory, or from a molecule that the method binds by under 3kT. They haven't been checked against measurements, and aren't rates of growth or etching.", "tables": [{"of": "From the gas over the saddle. It's for a free site and an ideal gas at 1 Torr, and holds while adsorbed molecules mostly desorb again. None is given where they would mostly fill the site. ", "rates": [{"celsius": 25, "log10_per_second": {"r²SCAN+rVV10": -35.3, "CCSD(T) on a cluster": -40.3, "HSE06-D3(BJ)": -35.3, "rev-vdW-DF2": -34.8, "RPBE": -40.0, "ωB97M-V on a cluster": -37.5}, "spread_in_decades": 5.5}, {"celsius": 250, "log10_per_second": {"r²SCAN+rVV10": -18.8, "CCSD(T) on a cluster": -21.7, "HSE06-D3(BJ)": -18.8, "rev-vdW-DF2": -18.5, "RPBE": -21.5, "ωB97M-V on a cluster": -20.1}, "spread_in_decades": 3.2}, {"celsius": 600, "log10_per_second": {"r²SCAN+rVV10": -10.1, "CCSD(T) on a cluster": -11.8, "HSE06-D3(BJ)": -10.1, "rev-vdW-DF2": -9.9, "RPBE": -11.7, "ωB97M-V on a cluster": -10.8}, "spread_in_decades": 1.9}]}, {"of": "Backwards from the path's end over the saddle. ", "rates": [{"celsius": 25, "log10_per_second": {"r²SCAN+rVV10": -7.8, "CCSD(T) on a cluster": -11.9, "HSE06-D3(BJ)": -9.1, "rev-vdW-DF2": -8.0, "RPBE": -11.3, "ωB97M-V on a cluster": -10.4}, "spread_in_decades": 4.1}, {"celsius": 250, "log10_per_second": {"r²SCAN+rVV10": 0.7, "CCSD(T) on a cluster": -1.7, "HSE06-D3(BJ)": -0.1, "rev-vdW-DF2": 0.5, "RPBE": -1.3, "ωB97M-V on a cluster": -0.8}, "spread_in_decades": 2.4}, {"celsius": 600, "log10_per_second": {"r²SCAN+rVV10": 5.1, "CCSD(T) on a cluster": 3.7, "HSE06-D3(BJ)": 4.7, "rev-vdW-DF2": 5.1, "RPBE": 4.0, "ωB97M-V on a cluster": 4.3}, "spread_in_decades": 1.4}]}]}, "notes": ["A separate search over sites and conformers found no product of this equation alone that lies more than 0.05 eV below this path's."], "states": {"about": "All of these are r²SCAN+rVV10's, unless a key names another method. An atom's number is its place in the cell, and a bonded neighbour is any atom within about 1.3 times the sum of the covalent radii, which at a saddle can be a mere contact. Energies count from the surface before the step, with any arriving gas far away. An imaginary wavenumber is from DFT's curvature along a direction that the optimiser's model gave, so its size is roughly a lower limit. Stiff vibrations are the harmonic ones above 1300 cm⁻¹, of the atoms around the reacting bonds alone. A slab's gap and edges are those of the whole thin slab at its k-points, surface states and underside included, so they aren't the material's own. Where a molecule has no bound empty level, its LUMO is a state of its box. The dipole is the whole cell's, and is positive where its positive end is on top. Bader's charges are from VASP's smooth valence density, in basins that critic2 found, and in tests lay up to 0.23 e from those of our DFT code (about 6% of Si's, and 10% of H's). ", "in_order": [{"state": "the surface before the step", "is": "a minimum", "lengths_Å": {"Si81–O85": 1.6}, "bonded_neighbours_Å": {"Si81": "F112 1.57, F111 1.58, O85 1.60, O78 1.60", "O85": "Si81 1.60, Si61 1.61"}, "bader_charges_e": {"Si81": 3.28, "O85": -1.62}, "gap_eV": {"r²SCAN+rVV10": 6.62, "HSE06-D3(BJ)": 7.72}, "band_edges_from_the_vacuum_eV": {"r²SCAN+rVV10": {"highest_filled": -8.2, "lowest_empty": -1.59}, "HSE06-D3(BJ)": {"highest_filled": -9.16, "lowest_empty": -1.44}}, "dipole_e_Å": -0.18, "angles_deg": {"Si81–O85–Si61": 159}}, {"state": "the arriving gas", "is": "a molecule of H₂", "lengths_Å": {"H114–H115": 0.74}, "stiff_vibrations_per_cm": [4388], "bonded_neighbours_Å": {"H114": "H115 0.74", "H115": "H114 0.74"}, "bader_charges_e": {"H114": 0.0, "H115": 0.0}, "homo_lumo_gap_eV": {"r²SCAN+rVV10": 10.86, "HSE06-D3(BJ)": 11.46}}, {"state": "the adsorbed complex", "is": "a minimum off the path, the lowest that was found with the gas whole, which may lie at another site", "energy_eV": -0.09, "lengths_Å": {"H114–H115": 0.75, "H114–H102": 2.01, "H115–H102": 2.06}, "stiff_vibrations_per_cm": [4312], "bonded_neighbours_Å": {"H102": "O98 0.96", "H114": "H115 0.75", "H115": "H114 0.75"}, "bader_charges_e": {"H102": 0.65, "H114": -0.01, "H115": 0.02, "sum over the atoms from the gas": 0.01}, "gap_eV": {"r²SCAN+rVV10": 6.7, "HSE06-D3(BJ)": 7.84}, "dipole_e_Å": -0.23}, {"state": "the path's start", "is": "a minimum", "energy_eV": -0.03, "lengths_Å": {"Si81–H114": 3.98, "O85–H115": 3.06, "H114–H115": 0.75, "Si81–O85": 1.6}}, {"state": "the saddle", "is": "a saddle", "energy_eV": 2.2, "lengths_Å": {"Si81–H114": 1.63, "O85–H115": 1.19, "H114–H115": 1.06, "Si81–O85": 1.88}, "angles_deg": {"H115–H114–Si81": 80, "O85–Si81–H114": 74, "H114–H115–O85": 140, "Si81–O85–H115": 67}, "imaginary_wavenumber_per_cm": 1095, "stiff_vibrations_per_cm": [1316, 1852, 1990], "bonded_neighbours_Å": {"Si81": "F111 1.61, F112 1.65, H114 1.63, H115 1.78, O78 1.65, O85 1.88, O57 2.08", "O85": "H115 1.19, Si61 1.64, Si81 1.88", "H114": "Si81 1.63", "H115": "O85 1.19, Si81 1.78"}, "bader_charges_e": {"Si81": 3.23, "O85": -1.51, "H114": -0.54, "H115": 0.49, "sum over the atoms from the gas": -0.05}, "gap_eV": {"r²SCAN+rVV10": 6.58, "HSE06-D3(BJ)": 7.56}, "dipole_e_Å": -0.43, "other_bonds_since_the_reactants": "O57–Si81 formed"}, {"state": "the path's end", "is": "a minimum", "energy_eV": 0.94, "lengths_Å": {"Si81–H114": 1.45, "O85–H115": 0.96, "H114–H115": 3.05, "Si81–O85": 2.68}, "stiff_vibrations_per_cm": [2378, 3774], "bonded_neighbours_Å": {"Si81": "H114 1.45, F112 1.58, F111 1.60, O78 1.61", "O85": "H115 0.96, Si61 1.64", "H114": "Si81 1.45", "H115": "O85 0.96"}, "bader_charges_e": {"Si81": 3.11, "O85": -1.47, "H114": -0.61, "H115": 0.68, "sum over the atoms from the gas": 0.07}, "gap_eV": {"r²SCAN+rVV10": 6.62, "HSE06-D3(BJ)": 7.67}, "dipole_e_Å": 0.02}]}, "structures": {"about": "Positions in Å of the reacting groups and the atoms that hold them, with the vacuum along +z. The minima and saddles are r²SCAN+rVV10's. The slab is periodic in its plane, so two bonded atoms may be printed a cell apart.", "the path's start": "O57 5.22 11.25 11.38; Si61 7.36 14.15 11.85; O78 3.66 13.32 12.46; Si81 4.87 13.12 13.48; O85 6.30 13.53 12.89; F111 4.56 14.07 14.71; F112 4.90 11.67 14.10; H114 8.14 11.59 15.14; H115 8.31 12.24 14.80", "the saddle": "O57 5.48 11.34 11.60; Si61 7.41 14.12 11.85; O78 3.86 13.15 12.38; Si81 4.92 12.33 13.34; O85 6.40 13.41 12.93; F111 4.62 13.08 14.73; F112 4.08 10.94 13.64; H114 6.23 11.58 13.96; H115 6.69 12.44 13.55", "the path's end": "O57 5.08 10.85 11.63; Si61 7.50 14.00 11.82; O78 3.67 13.21 12.48; Si81 4.19 13.30 14.00; O85 6.55 13.06 12.76; F111 2.92 13.43 14.98; F112 4.82 11.93 14.46; H114 5.01 14.45 14.31; H115 7.01 12.39 13.28"}, "run_times": ["search for the lowest product with the learned potential PET-MAD and D3(BJ), 2 runs (113 to 115 atoms): 326 to 474 s each on 16 vCPUs (AMD EPYC, Intel Xeon).", "relaxations with the learned potential PET-MAD and D3(BJ) (113 atoms): 510 s on 8 vCPUs (AMD EPYC).", "search for the step's paths with the learned potential PET-MAD and D3(BJ) (115 atoms): 2,637 s on 16 vCPUs (AMD EPYC).", "starts for a second search with the learned potential PET-MAD and D3(BJ) (115 atoms): 561 s on 8 vCPUs (AMD EPYC).", "searches for saddles and their ends with a learned potential, and not DFT (115 atoms): 26 s on one shared H100.", "single points on a second search's paths with the learned potential PET-MAD and D3(BJ) (115 atoms): 119 s on 4 vCPUs (AMD EPYC).", "first guesses at the step's saddles with the learned potential PET-MAD and D3(BJ) (115 atoms): 456 s on 16 vCPUs (AMD EPYC).", "relaxations with a learned potential, and not DFT (115 atoms): 48 s on one shared H100.", "checks of the proposed structures with the learned potential PET-MAD and D3(BJ) (115 atoms): 45 s on 8 vCPUs (AMD EPYC).", "single points of a molecule or a capped cluster in HSE06-D3(BJ), ωB97M-V, r²SCAN+rVV10, in a triple-zeta basis, in PySCF, 5 runs (2 to 18 atoms): 5 to 132 s each on 8 vCPUs (AMD EPYC, Intel Xeon).", "CCSD(T) of a molecule or a capped cluster in a triple-zeta basis, with MP2 in a quadruple-zeta one, in PySCF, 4 runs (16 to 18 atoms): 351 to 425 s each on 16 vCPUs (AMD EPYC, Intel Xeon).", "CCSD(T) of a molecule or a capped cluster in a triple-zeta basis, with MP2 in a quadruple-zeta one, in PySCF (2 atoms): 5 s on 8 vCPUs (AMD EPYC)."]}